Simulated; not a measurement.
{"formula": "Pd2NiGa", "space_group": "Fmmm", "property": "magnetic moments under pressure", "method": {"name": "r²SCAN, from cells of slightly less and more volume with the shape and atoms relaxed, at 0 K", "program": "dft", "known_error": "In our tests of r²SCAN on three strongly magnetic metals, the net moment's fall with pressure was within 12% of the measured one in two of them, but three times too small in YFe₂, and in 29 crystals whose d ln m/d ln V was 1 or more, another meta-GGA found no magnetic order in half, and typically differed by a factor of two in the rest."}, "notes": ["The remaining notes are on the crystal's structure and ground state.", "r²SCAN can give a metal moments that are too large, or that the real one lacks, and can choose the wrong order."], "caution": "The crystal's structure or ground state is in some doubt; see the notes after the results.", "values": {"log_moment_slope_with_log_volume": 2.92, "hydrostatic_bulk_modulus_GPa": 176}, "structure": {"cell": {"a": 6.947, "b": 7.797, "c": 7.978}, "sites": [["Pd", "8f", 0.25, 0.25, 0.25], ["Pd", "8g", 0.2048, 0, 0], ["Ni", "8h", 0, 0.2831, 0], ["Ga", "8i", 0, 0, 0.2727]], "relaxed_in": "r²SCAN", "starting_structure": "a calculated one from the Alexandria database"}, "ground_state": {"method": "r²SCAN", "program": "dft", "energy_above_hull_meV_per_atom": 94, "magnetic_order": "antiferromagnetic", "kind_of_order_is_decided_in_this_method": false}, "notes_on_the_results": {"notes": ["With 2% less and more volume (steps of 0.02 in ln V), and the shape and atoms relaxed, in the same magnetic order, the pressure changes by +3.72 and −3.33 GPa, which is a bulk modulus of 176 GPa. Each 1% of volume changes a by 0.42%, b by 0.26% and c by 0.32%.", "The integral of the spin density's size, which is 0.19 μB per atom, changes by −5.87% when squeezed and by +5.79% when stretched, so d ln m/d ln V is 2.92.", "The remaining notes are on the crystal's structure and ground state.", "The magnetic order is undecided, since the lowest states are too close to rank with confidence."]}, "run_times": {"this_property": ["r²SCAN relaxation in a fixed cell, 6 runs (16 atoms, 392 k-points, spin-polarised): from 73 s (1 step) to 2.7 min (4 steps) on 16 vCPUs (Intel Xeon), summing to 12 min."]}}